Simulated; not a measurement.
{"formula": "CdPdF6", "space_group": "R-3", "property": "relaxed structure and formation energy", "method": {"name": "r²SCAN", "program": "dft", "known_error": "On oxides and halides in our tests, it missed measured formation enthalpies by 0.07 eV per atom and volumes by 1% on average. Its competing phases and elements may have used any of our builds. Put on one zero, their energies agreed within 0.13 meV per atom in nine of ten, but about one magnetic run in fifty ended in another state."}, "notes": ["A learned potential took the relaxation's first steps, and DFT finished it. No distortion of lower symmetry was looked for, except any that an order of spins or orbitals brings, so the crystal may be unstable against one.", "The hull is built from a list of measured and predicted phases of these elements, in the same method. Most of those were relaxed by a learned potential and then loosely by DFT, which in a few left the potential's cell as it was.", "In our tests the cohesive energies of 22 transition metals missed by 0.4 eV per atom on average, and a compound carries its elements' errors in proportion.", "The formation energy is relative to hcp Cd, fcc Pd (ferromagnetic in r²SCAN, unlike the real metal; the moments lower that metal by about 10 meV per Pd atom) and F₂ molecules.", "Our list of phases has no other structure of this formula, so none was compared.", "In our tests on compounds of Rh, Ir, Pd, Pt or Au with oxygen or a halogen, the gap in r²SCAN was typically 30 to 50% narrower than HSE06's, which may itself be too wide."], "structure": {"cell": {"a": 5.085, "c": 14.476}, "sites": [["Cd", "3a", 0, 0, 0], ["Pd", "3b", 0, 0, 0.5], ["F", "18f", 0.0217, 0.3673, 0.0892]], "relaxed_in": "r²SCAN", "before_relaxation": {"source": "a calculated one from the Materials Project", "space_group": "R-3", "cell": {"a": 5.057, "c": 14.505}, "sites": [["Cd", "3a", 0, 0, 0], ["Pd", "3b", 0, 0, 0.5], ["F", "18f", 0.0164, 0.3685, 0.0893]]}}, "values": {"formation_energy_eV_per_atom": -1.867, "energy_above_hull_meV_per_atom": 0, "cohesive_energy_eV_per_atom": 3.17, "band_gap_eV": 2.37, "gap_is_direct": true, "least_direct_gap_eV": 2.37, "density_g_per_cm3": 5.12, "volume_Å3_per_atom": 13.51, "magnetic_order": "none", "dimensions_of_bonding": 3, "is_polar": false, "nearest_neighbours_Å": {"Pd–F": 1.92, "Cd–F": 2.23}, "neighbours": {"Cd": "6 F at 2.23 Å [CdF₆ octahedron]", "Pd": "6 F at 1.92 Å [PdF₆ octahedron]", "F": "1 Pd at 1.92 Å and 1 Cd at 2.23 Å (Pd–F–Cd 133°)"}, "shortest_distances_of_other_pairs_Å": {"Cd–Pd": 3.8}, "lowest_mixture_of_other_formulas": [{"formula": "PdF4", "space_group": "I4_1md", "share_of_atoms": 0.625, "formation_energy_eV_per_atom": -1.362, "structure_is_from": "the Materials Project"}, {"formula": "CdF2", "space_group": "Fm-3m", "share_of_atoms": 0.375, "formation_energy_eV_per_atom": -2.495, "structure_is_from": "the Materials Project"}], "energy_above_that_mixture_meV_per_atom": -79}, "measured": ["Measured: density 5.16 g/cm³ (LiSbF6 type, X-ray).", "Measured: volume 13.40 Å³/atom (diffraction)."], "notes_on_the_results": {"notes": ["Through its 6 F, Cd shares corners with 6 Pd. Through its 6 F, Pd shares corners with 6 Cd.", "The relaxed crystal is itself among the listed phases, one from the Materials Project, and the Materials Project or the COD lists a sample in its space group.", "No moments survive from a start with parallel spins.", "The band gap is direct, at the zone-boundary point k = (0, 0.5, 1). Here k is in the reciprocal axes of the conventional cell."]}, "run_times": {"relaxation_and_ground_state": ["r²SCAN single point, 2 runs (8 atoms): 8 s (98 k-points, spin-polarised) and 10 s (432 k-points) on 4 vCPUs (AMD EPYC).", "r²SCAN relaxation (8 atoms, 98 k-points, 5 steps): 8 s on 4 vCPUs (AMD EPYC).", "r²SCAN single point with band energies, 2 runs (8 atoms, 98 k-points): 6 s (bands at 7 k-points) and 10 s (bands at 90 k-points) on 4 vCPUs (AMD EPYC).", "Together these used 2.8 vCPU-minutes."]}}